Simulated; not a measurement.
{"formula": "K2Ag2PuS4", "space_group": "C2/m", "property": "effective masses", "method": {"name": "r²SCAN without spin–orbit coupling or phonons, as the bare bands' conductivity masses, averaged over each edge's carriers at 300 K", "program": "The DFT code and BoltzTraP2 26.3.1", "known_error": "We have no test on magnets or on bands as narrow as its electrons', whose masses depend strongly on the functional, and whose real carriers often hop as small polarons."}, "notes": ["A carrier's mass is the harmonic mean over directions.", "The distance to the next band is the least at one k-point, among the states within 0.1 eV of the edge.", "The moments are held in their order, which a real crystal may have lost at 300 K. Another order, even of nearly the same energy, can halve or double a heavy mass.", "Values are capped at 50 mₑ. A heavier mass is only rough, and the interpolation's noise can make it far too light.", "In reality an actinide's 5f bands are much changed by spin–orbit coupling and by correlation, which are left out, so the figures for any edge that is made of them are only a rough guide.", "The remaining notes are on the crystal's structure and ground state.", "A partly filled 5f shell has several states in r²SCAN, and a calculation can end in one that is up to 0.1 eV per atom above the lowest, with another gap and another ranking of the magnetic orders.", "r²SCAN puts the filled 5f levels of plutonium too high and the empty ones too low, so the real gap may be much wider than r²SCAN's.", "r²SCAN can choose the wrong magnetic order, or give one to a crystal that really has none."], "caution": "Some of these results are doubtful; see the notes after them.", "structure": {"cell": {"a": 14.947, "b": 4.109, "c": 7.634, "beta": 110.82}, "sites": [["K", "4i", 0.1358, 0, 0.5665], ["Ag", "4i", 0.3198, 0, 0.02], ["Pu", "2a", 0, 0, 0], ["S", "4i", 0.1927, 0, 0.1945], ["S", "4i", 0.4912, 0, 0.2351]], "relaxed_in": "r²SCAN", "starting_structure": "a calculated one from the Alexandria database"}, "values": {"electron_mass_mₑ": 7.1, "electron_masses_by_direction_mₑ": {"along b": 2.9, "along a": 14, "normal to the ab plane": "over 50"}, "electron_density_of_states_mass_mₑ": 8.5, "effective_density_of_conduction_states_at_300_K_per_cm3": 6.2e+20, "distance_to_the_next_conduction_band_of_its_spin_eV": 0.1, "hole_mass_mₑ": 1.9, "hole_masses_by_direction_mₑ": {"along b": 0.74, "along a": 5.8, "normal to the ab plane": "over 50"}, "hole_density_of_states_mass_mₑ": 4.8, "effective_density_of_valence_states_at_300_K_per_cm3": 2.6e+20, "distance_to_the_next_valence_band_of_its_spin_eV": 0.0}, "ground_state": {"method": "r²SCAN", "program": "dft", "energy_above_hull_meV_per_atom": 0, "magnetic_order": "antiferromagnetic", "kind_of_order_is_decided_in_this_method": false}, "notes_on_the_results": {"notes": ["Electrons: 2.85 mₑ along b, 14.4 along a and 27000 normal to the ab plane, with a harmonic mean of 7.13. Their density-of-states mass, with all bands and valleys, is 8.50 mₑ. At the edge's own wavevector, the next band of its spin lies 0.15 eV higher. Among the states within 0.1 eV of the edge, that vertical distance falls to about 0.10 eV.", "Holes: 0.74 mₑ along b, 5.76 along a and 120 normal to the ab plane, with a harmonic mean of 1.95. Their density-of-states mass, with all bands and valleys, is 4.76 mₑ. At the edge's own wavevector, the next band of its spin lies 0.04 eV lower. Among the states within 0.1 eV of the edge, that vertical distance falls to zero.", "The gap of these bands, 0.49 eV, is well under HSE06's, 1.16, so their edges may be other states than the real ones, or have other shapes.", "The magnetic cell is twice as large as the crystal's primitive cell. That folds the bands, so the next band can be the same one, brought from another wavevector.", "The remaining notes are on the crystal's structure and ground state.", "The ground state's moments on plutonium are the spins alone, without the orbital moments that spin–orbit coupling brings. The real moments on plutonium, and their order, may be quite different, or they may vanish.", "The magnetic order is undecided, since the lowest states are too close to rank with confidence."]}, "run_times": {"this_property": ["r²SCAN single point with band energies, 7 runs (18 atoms, 120 k-points, spin-polarised): from 62 s (bands at 43 k-points) to 3.6 min (bands at 320 k-points) on 16 vCPUs, summing to 16 min.", "BoltzTraP2, band interpolation and Boltzmann transport (18 atoms, 16 bands, 747 irreducible k-points): 30 s on 4 vCPUs (AMD EPYC).", "Together these used 4.3 vCPU-hours."]}}